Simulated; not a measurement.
{"formula": "CsGdS2", "space_group": "R-3m", "property": "magnetic ground state among collinear orders", "method": {"name": "r²SCAN+rVV10", "program": "dft", "known_error": "On compounds whose moments are Gd's in our tests, it told rightly whether a magnet has a net moment or is an antiferromagnet in 74 of 88, and gave a net moment to 14 of the 68 antiferromagnets. Its competing phases and elements may have used one too. Put on one zero, their energies agreed within 0.13 meV per atom in nine of ten, but about one magnetic run in fifty ended in another state."}, "notes": ["The moments are spins alone, and a site's is that within a sphere whose radius is about 0.4 of its atom's shortest bond.", "The gap in r²SCAN+rVV10 is typically 20 to 30% too narrow, by our tests.", "The nearest spins form triangles, whose three spins can't all be opposed. So a non-collinear order, which this search leaves out, may be lower."], "caution": "Some of these results are doubtful; see the notes after them.", "structure": {"cell": {"a": 4.106, "c": 24.085}, "sites": [["Cs", "3a", 0, 0, 0], ["Gd", "3b", 0, 0, 0.5], ["S", "6c", 0, 0, 0.2281]], "relaxed_in": "r²SCAN+rVV10", "starting_structure": "a measured one from the Crystallography Open Database"}, "values": {"magnetic_order": "antiferromagnetic", "kind_of_order_is_decided_in_this_method": true, "net_moment_μB_per_formula_unit": 0.0, "site_moments_μB": {"Gd": [6.97, -6.97]}, "list_of_orders": [{"order": "the ground state's order (spins opposed in 2/3 of the Gd–Gd pairs at 4.11 Å, 2/3 at 7.11 Å and 1/3 at 8.37 Å)", "energy_meV_per_magnetic_atom": -2.0}, {"order": "spins opposed in 2/3 of the Gd–Gd pairs at 4.11 Å, 1/3 at 7.11 Å and 1/3 at 8.37 Å", "energy_meV_per_magnetic_atom": -2.0}, {"order": "spins opposed in 2/3 of the Gd–Gd pairs at 4.11 Å, 2/3 at 7.11 Å and 2/3 at 8.37 Å", "energy_meV_per_magnetic_atom": -2.0}, {"order": "spins opposed in none of the Gd–Gd pairs at 4.11 Å, none at 7.11 Å and all at 8.37 Å", "energy_meV_per_magnetic_atom": 0.0}, {"order": "parallel spins", "energy_meV_per_magnetic_atom": 0}]}, "ground_state": {"method": "r²SCAN+rVV10", "program": "dft", "energy_above_hull_meV_per_atom": 0}, "notes_on_the_results": {"notes": ["By their coarse meshes of k-points, the list's energies can be several meV off.", "Spins are opposed in 2/3 of the Gd–Gd pairs at 4.11 Å. The spins form alternating (101) layers, 3.5 Å apart.", "This is the lowest state found from five collinear starts. The list's distances and energies, per Gd, are from rougher runs with fewer k-points, on the structure relaxed from parallel spins. With the full k-points, and relaxed only where that promised a gain, this state lies 2.0 meV per Gd below parallel spins. Relaxing this order promised next to no gain, so its structure is the one to which the parallel start relaxed."]}}